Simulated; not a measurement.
{"formula": "ThS2", "space_group": "Pnma", "property": "relaxed structure and ground state", "method": {"name": "r²SCAN-L", "program": "VASP 6.6.1", "in_general": "The crystal is relaxed with density functional theory in VASP, a plane-wave PAW code, using r²SCAN-L, a meta-GGA functional that takes the density's Laplacian in place of the orbitals' kinetic energy, with spin. DFT starts from a learned potential's guess (PET-MAD or PET-OMat) where that lies near the starting structure, and from the starting structure too where the guess goes far. A few collinear magnetic orders are tried wherever a moment survives, and the relaxation keeps the starting symmetry unless such an order lowers it. All this is at 0 K, for perfectly ordered crystals, without zero-point energy, spin–orbit coupling, a Hubbard U or long-range dispersion forces. VASP gives the energies, forces and stresses, and our own optimiser moves the atoms and the cell, with the stress corrected for the finite cutoff. With moments it converges badly in VASP at these settings. In our tests on 16 small magnets a tenth of its runs failed, and only four crystals had a result after four or more hours on 16 CPUs. Four elements that it doesn't take here converged in it to energies that seem too low by over 0.1 eV per atom, and a compound could do the same.", "caveats": ["In our tests this functional took one or more elements, which it isn't run on, to energies that seem too low by over 0.1 eV per atom. A compound could do the same."]}, "notes": ["Thorium has no stable isotope, so this crystal is radioactive."], "values": {"volume_Å3_per_atom": 22.56, "density_g_per_cm3": 7.27, "formation_energy_eV_per_atom": -2.267, "band_gap_eV": 1.32, "least_direct_gap_eV": 1.32, "magnetic_order": "none"}, "structure": {"cell": {"a": 7.281, "b": 4.296, "c": 8.656}, "sites": [["Th", "4c", 0.2497, 0.25, 0.1171], ["S", "4c", 0.3601, 0.25, 0.4289], ["S", "4c", 0.4728, 0.25, 0.8349]], "relaxed_in": "r²SCAN-L", "starting_structure": "a measured one from the Crystallography Open Database", "before_relaxation": {"space_group": "Pnma", "cell": {"a": 7.267, "b": 4.273, "c": 8.615}, "sites": [["Th", "4c", 0.2474, 0.25, 0.1198], ["S", "4c", 0.3597, 0.25, 0.4302], ["S", "4c", 0.4703, 0.25, 0.8338]]}}, "measured": ["Measured at an unlisted temperature: a = 7.267 Å, b = 4.273 Å and c = 8.615 Å (Zeitschrift für Naturforschung A 39, 778, 1984; COD 7222862). The relaxed volume is 1.2% larger. In the measured cell, the relaxed fractional coordinates put every atom within 0.03 Å of its measured place."], "notes_on_the_results": {"notes": ["Relaxed ThS₂: space group Pnma, 12 atoms in the primitive cell, 22.56 Å³ per atom, 7.27 g/cm³", "Neighbours: Th has 9 S at 2.81 to 3.28 Å. S1 has 4 Th (2 at 2.81, 1 at 2.82 and 1 at 2.86 Å). S2 has 5 Th (1 at 2.93, 2 at 2.98 and 2 at 3.28 Å).", "Formation energy: −2.267 eV per atom, from fcc Th (space group Fm-3m) and orthorhombic S₈ (space group Fddd).", "Magnetism: no moments survive from a start with parallel spins.", "Band gap (r²SCAN-L): 1.32 eV, direct, at Γ."]}, "run_times": {"this_calculation": ["VASP, r²SCAN-L single point, 2 runs (12 atoms): 3.4 min (24 k-points, spin-polarised, light settings) and 4.8 min (72 k-points) on 4 vCPUs.", "The learned potential PET-OMat, finite-difference Hessian to precondition DFT's relaxation (12 atoms): 17 s on 4 vCPUs (Intel Xeon).", "VASP, r²SCAN-L relaxation (12 atoms, 24 k-points, 4 steps): 3.6 min on 16 vCPUs (AMD EPYC).", "VASP, r²SCAN-L single point with band energies (12 atoms, 32 k-points, bands at 83 k-points): 2.8 min on 16 vCPUs (Intel Xeon).", "Together these used 2.3 vCPU-hours."]}}